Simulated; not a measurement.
{"formula": "LaP3O9", "space_group": "Cc", "property": "lattice thermal conductivity", "of": {"temperature_K": 300}, "method": {"name": "the phonons' Boltzmann equation by relaxation times, with three-phonon and isotope scattering, and wave-like tunnelling between branches, on forces from r²SCAN", "program": "The DFT code and phono3py 4.13, with our own scripts for the force constants", "known_error": "In our tests near 300 K, some in PBEsol, crystals that were too anharmonic for this method or had imaginary modes came out at 0.3 to 4 times the measured value."}, "notes": ["The crystal is taken as perfectly ordered, and any mixing of its elements on one kind of site, as in a solid solution, would usually lower the conductivity, and greatly if their masses differ widely.", "An element's sites are numbered in the order in which the structure lists them.", "Wavevectors q are in the reciprocal axes of the conventional cell.", "The remaining notes are on the crystal's structure and ground state.", "The gap in r²SCAN is typically 20 to 30% too narrow, by our tests."], "caution": "Some of these results are doubtful; see the notes after them.", "values": {"conductivity_W_per_m_K": null}, "structure": {"cell": {"a": 14.829, "b": 6.913, "c": 10.387, "beta": 127.85}, "sites": [["La", "4a", 0, 0.2304, 0], ["P", "4a", 0.1585, 0.4086, 0.8389], ["P", "4a", 0.2568, 0.0953, 0.7739], ["P", "4a", 0.339, 0.3943, 0.6543], ["O", "4a", 0.0865, 0.3095, 0.8738], ["O", "4a", 0.1014, 0.4971, 0.6753], ["O", "4a", 0.1375, 0.0297, 0.645], ["O", "4a", 0.2302, 0.4242, 0.4688], ["O", "4a", 0.258, 0.2649, 0.8799], ["O", "4a", 0.3055, 0.1943, 0.6891], ["O", "4a", 0.3426, 0.0503, 0.3896], ["O", "4a", 0.3483, 0.4498, 0.2611], ["O", "4a", 0.4408, 0.3606, 0.6605]], "relaxed_in": "r²SCAN", "starting_structure": "a guess, made by putting other elements into another crystal's structure, and relaxing or resizing it with learned potentials"}, "ground_state": {"method": "r²SCAN", "program": "dft", "energy_above_hull_meV_per_atom": 28, "magnetic_order": "none"}, "notes_on_the_results": {"notes": ["The conductivity isn't settled, since the fitted force constants give imaginary phonons, among them one of 18i cm⁻¹ at the zone-boundary point q = (1, 0, 0) (in the Brillouin zone of Cc), with 57% of its kinetic energy on O (14% on O6 and 10% on O7), 30% on La and 14% on P, so the crystal may be unstable at 0 K in this method, though the error from the fit or the k-points can be as large in a soft mode.", "With the imaginary modes simply left out, phono3py gives 0.81 W/(m K) at 300 K, as a mean over directions, with principal values from 0.72 to 0.98. That is by relaxation times and tunnelling, and without four-phonon scattering. It may be far off, and counts as no value. In our test in DFT, five real crystals with modes of up to 110i cm⁻¹ came out at 0.3 to 1.9 times their measured conductivities.", "Its harmonic spectrum, by frozen waves, leaves it unsettled whether any mode is imaginary. The lowest came out at 9i cm⁻¹ at q = (1/3, 0, −1/2).", "The remaining notes are on the crystal's structure and ground state.", "The crystal lies 28 meV per atom above another structure of this formula, a measured one (COD 1530369) in space group C222_1."]}, "run_times": {"this_property": ["Drawing of randomly displaced supercells: 5 s on 4 vCPUs (AMD EPYC).", "r²SCAN single point, 134 runs: from 6 s (104 atoms, 2 k-points) to 51 s (130 atoms, 6 k-points) on 16 vCPUs, summing to 35 min.", "r²SCAN single point, 12 runs (78 atoms, 2 k-points): 22 to 29 s each on 4 vCPUs (Intel Xeon), summing to 5.0 min.", "r²SCAN DFPT permittivity and Born charges with their ground state (26 atoms, 24 k-points, further k-points of its own for the field's response): 20 s on 16 vCPUs (Intel Xeon).", "phono3py, harmonic phonons, after a fit of force constants to given forces (26 atoms, 210 q-points): 16 min on 16 vCPUs (Intel Xeon).", "phono3py, phonon Boltzmann transport by relaxation times with three-phonon scattering, after a fit of force constants to given forces (26 atoms, 210 q-points): 22 min on 16 vCPUs (Intel Xeon).", "Together these used 20 vCPU-hours."]}}